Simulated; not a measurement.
{"formula": "SrPtP2O7", "space_group": "Imma", "property": "band gap", "method": {"name": "HSE06, without phonons or spin–orbit coupling, but for the values that name the coupling", "program": "dft", "known_error": "We have no test on such crystals, and in our tests on nine compounds of Pd, Pt or Ir without moments, none an oxide, fluoride or chloride, HSE06 missed the measured gap by 0.3 eV on average, either way."}, "notes": ["The change that spin–orbit coupling makes to the gap is from HSE06 made self-consistent with it.", "Coordinates of k are in the reciprocal axes of the conventional cell."], "values": {"band_gap_eV": 2.26, "gap_type": "direct", "valence_top_at": "zone-boundary point k = (0, 0.5, 0.5)", "conduction_bottom_at": "zone-boundary point k = (0, 0.5, 0.5)", "least_direct_gap_eV": 2.26, "band_gap_with_spin_orbit_eV": 2.28, "least_direct_gap_with_spin_orbit_eV": 2.28}, "structure": {"cell": {"a": 6.052, "b": 13.404, "c": 7.44}, "sites": [["Sr", "4a", 0, 0, 0], ["Pt", "4c", 0.25, 0.25, 0.25], ["P", "8h", 0, 0.1429, 0.5522], ["O", "4e", 0, 0.25, 0.6505], ["O", "8h", 0, 0.0629, 0.6898], ["O", "16j", 0.2128, 0.1402, 0.4369]], "relaxed_in": "r²SCAN", "starting_structure": "a guess, made by putting other elements into another crystal's structure, and relaxing or resizing it with learned potentials"}, "ground_state": {"method": "r²SCAN", "program": "dft", "energy_above_hull_meV_per_atom": 3, "band_gap_eV": 0.98, "band_gap_with_spin_orbit_eV": 0.99, "magnetic_order": "none"}, "notes_on_the_results": {"notes": ["The valence bands are as high at the zone-boundary point k = (0, 1, 0), to within 0.01 eV.", "The remaining notes are on the crystal's structure and ground state.", "The crystal's relaxation began in space group Pnma with 44 atoms in the primitive cell, and ended within 0.03 Å of the higher symmetry of space group Imma."]}, "run_times": {"this_property": ["HSE06 single point with band energies, 2 runs (22 atoms): 13 s (16 k-points, bands at 1 k-point) and 31 s (48 k-points, bands at 2 k-points) on 16 vCPUs (AMD EPYC).", "HSE06+SOC single point with band energies (22 atoms, 16 k-points, bands at 1 k-point): 44 s on 32 vCPUs (AMD EPYC).", "Together these used 35 vCPU-minutes."]}}